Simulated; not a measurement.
{"formula": "TlCuGaF6", "space_group": "C2", "property": "relaxed structure and formation energy", "method": {"name": "r²SCAN", "program": "our DFT code", "known_error": "On oxides and halides in our tests, it missed measured formation enthalpies by 0.07 eV per atom and volumes by 1% on average. Its competing phases and elements may have used any of our builds. Put on one zero, their energies agreed within 0.13 meV per atom in nine of ten, but about one magnetic run in fifty ended in another state."}, "notes": ["A learned potential took the relaxation's first steps, and DFT finished it. No distortion of lower symmetry was looked for, except any that an order of spins or orbitals brings, so the crystal may be unstable against one.", "The values with spin–orbit coupling rest on a further run, with no atom moved and the spins started along c. All the others leave it out. In our tests on six compounds, our DFT code and VASP differed by 0.01 eV per atom on average in the coupling's effect on the formation energy.", "The hull is built from a list of measured and predicted phases of these elements, in the same method. Most of those were relaxed by a learned potential and then loosely by DFT, which in a few left the potential's cell as it was.", "In our tests the cohesive energies of 22 transition metals missed by 0.4 eV per atom on average, and a compound carries its elements' errors in proportion.", "Without spin–orbit coupling, which lowers free atoms of Tl, Pb, Bi and Po, the cohesive energy is too high.", "A label such as F1 counts that element's sites, in the structure's order.", "The formation energy is relative to hcp Tl, fcc Cu, α-Ga and F₂ molecules.", "Our list of phases has no other structure of this formula, so none was compared.", "r²SCAN can choose the wrong magnetic order, or give one to a crystal that really has none."], "caution": "Some of these results are doubtful; see the notes after them.", "structure": {"cell": {"a": 5.424, "b": 8.837, "c": 6.053, "beta": 91.86}, "sites": [["Tl", "2a", 0, 0, 0], ["Cu", "2b", 0, 0.6734, 0.5], ["Ga", "2b", 0, 0.3357, 0.5], ["F", "4c", 0.118, 0.505, 0.6758], ["F", "4c", 0.1544, 0.2026, 0.6966], ["F", "4c", 0.1969, 0.8237, 0.6573]], "relaxed_in": "r²SCAN", "before_relaxation": {"source": "a calculated one from the Alexandria database", "space_group": "C2", "cell": {"a": 5.55, "b": 9.029, "c": 6.037, "beta": 91.74}, "sites": [["Tl", "2a", 0, 0, 0], ["Cu", "2b", 0, 0.6725, 0.5], ["Ga", "2b", 0, 0.3349, 0.5], ["F", "4c", 0.114, 0.5051, 0.6792], ["F", "4c", 0.1515, 0.205, 0.7027], ["F", "4c", 0.1956, 0.8221, 0.6586]]}}, "values": {"formation_energy_eV_per_atom": -2.337, "energy_above_hull_meV_per_atom": 31, "cohesive_energy_eV_per_atom": 3.9, "band_gap_eV": 1.34, "gap_is_direct": false, "least_direct_gap_eV": 1.38, "density_g_per_cm3": 5.17, "volume_Å3_per_atom": 16.11, "magnetic_order": "ferromagnetic", "kind_of_order_is_decided_in_this_method": false, "net_moment_μB_per_formula_unit": 1.0, "formation_energy_with_spin_orbit_eV_per_atom": -2.314, "band_gap_with_spin_orbit_eV": 1.33, "dimensions_of_bonding": 3, "is_polar": true, "nearest_neighbours_Å": {"Ga–F": 1.85, "Cu–F": 1.93, "Tl–F": 2.72}, "neighbours": {"Tl": "6 F (2 at 2.72, 2 at 2.81 and 2 at 2.83 Å) [TlF₆ octahedron, angles 75 to 113°]", "Cu": "6 F (2 at 1.93, 2 at 1.94 and 2 at 2.27 Å) [CuF₆ octahedron, uneven bonds, angles 74 to 97°]", "Ga": "6 F (2 at 1.85 and 4 at 1.93 Å) [GaF₆ octahedron, angles 79 to 101°]", "F1": "1 Cu at 1.93 Å, 1 Ga at 1.93 Å (Cu–F–Ga 101°) and 1 Tl at 2.81 Å", "F2": "1 Ga at 1.85 Å, 1 Cu at 2.27 Å (Ga–F–Cu 96°) and 1 Tl at 2.72 Å", "F3": "1 Ga at 1.93 Å, 1 Cu at 1.94 Å (Ga–F–Cu 105°) and 1 Tl at 2.83 Å"}, "shortest_distances_of_other_pairs_Å": {"Cu–Ga": 2.98}, "lowest_mixture_of_other_formulas": [{"formula": "TlGaF4", "space_group": "C2/c", "share_of_atoms": 0.667, "formation_energy_eV_per_atom": -2.636, "structure_is_by_analogy": true}, {"formula": "CuF2", "space_group": "P2_1/c", "share_of_atoms": 0.333, "formation_energy_eV_per_atom": -1.833, "structure_is_from": "the Materials Project"}], "energy_above_that_mixture_meV_per_atom": 31}, "notes_on_the_results": {"notes": ["The lowest orders that were compared lie within 1 meV per magnetic atom of each other, so in this method the crystal would order only below about 10 K, if at all, unless other pairs of spins couple more strongly.", "Through its 6 F, Tl shares corners with 6 Cu and 6 Ga. Through its 6 F, Cu shares edges with 3 Ga, and corners with 6 Tl. Through its 6 F, Ga shares edges with 3 Cu, and corners with 6 Tl.", "The magnetic order is undecided, since the lowest states are too close to rank with confidence.", "The band gap is indirect, from a point near k = (0.18, 0, 0.49) to the zone-boundary point k = (0, 1, 0). Both edges of the gap belong to the minority spin. The least direct gap within one spin lies at the zone-boundary point k = (0, 1, 0). Here k is in the reciprocal axes of the conventional cell.", "Without a U, the gap in r²SCAN of a compound with moments on an open d shell can be several times too narrow."]}, "run_times": {"relaxation_and_ground_state": ["The learned potential PET-MAD, first guess at the structure, which DFT may not use (9 atoms): 10 s on 4 vCPUs (Intel Xeon).", "Our DFT code, r²SCAN single point, 10 runs: from 5 s (9 atoms, 48 k-points, light settings) to 29 s (18 atoms, 24 k-points, spin-polarised, light settings) on 4 vCPUs, summing to 2.5 min.", "Our DFT code, r²SCAN relaxation, 4 runs (spin-polarised): from 8 s (9 atoms, 60 k-points, 7 steps) to 25 s (18 atoms, 147 k-points, 2 steps) on 16 vCPUs, summing to 57 s.", "Our DFT code, r²SCAN single point with band energies, 2 runs (9 atoms, 294 k-points, spin-polarised): 11 s (bands at 15 k-points) and 13 s (bands at 138 k-points) on 16 vCPUs (AMD EPYC).", "Our DFT code, r²SCAN single point with band energies (9 atoms, 48 k-points, bands at 16 k-points, spin-polarised): 11 s on 4 vCPUs (AMD EPYC).", "Our DFT code, r²SCAN+SOC single point with band energies (9 atoms, 48 k-points, bands at 16 k-points): 9 s on 16 vCPUs (AMD EPYC).", "Together these used 35 vCPU-minutes."]}}